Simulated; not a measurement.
{"formula": "CaLa2Co", "space_group": "R3m", "property": "Bader charges", "method": {"name": "r²SCAN, with Bader's analysis of the density", "program": "our DFT code", "known_error": "In our tests on over 100 crystals, our DFT code's and VASP's mean charges of an element differed by 0.01 e in the median, and by about 0.3 e at most, in perchlorates, where our DFT code's match a calculation with all the electrons."}, "notes": ["A Bader charge is not an oxidation state: in a salt it's usually smaller, and in an alloy it also counts how the atoms share the space.", "Our own script averages the atoms' charges, and gives any maximum of the density on a bond between two like atoms of a non-metal or metalloid to those atoms.", "The remaining notes are on the crystal's structure and ground state.", "r²SCAN puts the magnetic metals Cr, Fe and Co too low in energy beside many of their compounds, so one that has been made can seem unstable, most of all where that element is among its competing phases."], "caution": "Some of these results are doubtful; see the notes after them.", "values": {"mean_charges_e": null}, "structure": {"cell": {"a": 4.025, "c": 29.563}, "sites": [["Ca", "3a", 0, 0, 0], ["La", "3a", 0, 0, 0.2185], ["La", "3a", 0, 0, 0.4515], ["Co", "3a", 0, 0, 0.8358]], "relaxed_in": "r²SCAN", "starting_structure": "a calculated one from the Alexandria database"}, "ground_state": {"method": "r²SCAN", "program": "our DFT code", "energy_above_hull_meV_per_atom": 82, "magnetic_order": "ferromagnetic", "kind_of_order_is_decided_in_this_method": false}, "notes_on_the_results": {"notes": ["A run for this analysis departs from the ground state's: a moment differs by 0.16 μB. So one of the two isn't converged, or they are in different states. For that reason its figures, which follow, don't count as the crystal's values.", "Bader charges, in e, as each element's mean: La +0.68 and Co −1.49.", "The density has maxima away from the nuclei, whose 0.22 electrons per formula unit belong to no atom.", "Some are so faint that a small change of the density could remove them. Ca has +0.36 e with them and about +0.14 without, so its charge is not settled.", "The atoms' regions have mean volumes, in Å³, of: Ca 38.7, La 35.3 and Co 24.5. They leave out 3% of the cell, where the density is under 0.001 electrons per bohr³ or belongs to no atom.", "The remaining notes are on the crystal's structure and ground state.", "The magnetic order is undecided, since a rougher run with opposed spins, which are slight within the atomic spheres, ended near or below parallel spins and wasn't followed up. DFT often gives a metal weak moments that the real one lacks, so this one's may not be real."]}, "run_times": {"this_property": ["Our DFT code, r²SCAN single point with Bader charges (4 atoms, 2,000 k-points, spin-polarised): 88 s on 16 vCPUs (AMD EPYC)."]}}